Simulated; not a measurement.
{"formula": "Ag2FeF6", "space_group": "C2/m", "property": "surface energy and work function", "of": {"face": "(0 0 1)", "termination": "half a plane of Ag, with 3 F at 1.29 Å beneath it as cut"}, "method": {"name": "r²SCAN on a slab", "program": "dft", "known_error": "In our r²SCAN tests on four faces of Fe and Ni, work functions were 0.25 to 1.0 eV too low, and Fe's mean surface energy matched measurement; other magnets' are untested."}, "notes": ["The slab was started in the crystal's magnetic order, and no other was tried at the face.", "The surface stress is rough: in our test on one face of a metal, it went from 0.8 to 1.9 N/m with the mesh and the thickness.", "The moments are sizes, for each element's outermost atoms, however deep those lie. Each is within a sphere whose radius is about 0.4 of its atom's shortest bond, so a change in that bond at the face changes the value by that alone.", "The cut leaves half of one plane on each side, and a face that ends in a whole plane can have very different values.", "The cut breaks 23.5 Ag–F (2.26 to 2.39 Å) bonds per nm², for the two new faces together.", "The slab's atoms weren't shaken in DFT, so any distortion that orders the orbitals at the face may have been missed. In our tests with a U on six faces whose ions have a choice of orbitals, shaking lowered two surface energies, by 12 and 23%.", "The slab is bare and stoichiometric. A learned potential (PET-OMat) chose its cut and starting positions, from which r²SCAN relaxed it. A reconstruction may have been missed, and no other thickness was tried.", "The remaining notes are on the crystal's structure and ground state.", "Without a U, r²SCAN can turn an insulating oxide or halide with moments into a metal.", "r²SCAN can give a metal moments that are too large, or that the real one lacks, and can choose the wrong order."], "caution": "Some of these results are doubtful; see the notes after them.", "structure": {"cell": {"a": 5.426, "b": 9.425, "c": 4.766, "beta": 91.89}, "sites": [["Ag", "4g", 0, 0.3372, 0], ["Fe", "2c", 0, 0, 0.5], ["F", "4i", 0.2801, 0, 0.2762], ["F", "8j", 0.1504, 0.1438, 0.7304]], "relaxed_in": "r²SCAN", "starting_structure": "a calculated one, made by putting other elements into a structure from the Materials Project or the Crystallography Open Database and relaxing it with the learned potential PET-OMat", "slab": {"atoms": 54, "thickness_A": 14.3, "surface_cell": {"a": 5.43, "b": 9.43, "gamma": 90.0}}}, "values": {"surface_energy_J_per_m2": 0.48, "work_function_eV": 6.93, "tensile_surface_stress_averaged_over_directions_N_per_m": -0.2, "outer_atoms_move_out_from_slab_middle_A": {"Ag": -1.15}, "moment_within_spheres_of_topmost_atoms_μB": {"Fe": 3.79}, "their_moment_within_spheres_in_the_crystal_μB": {"Fe": 3.74}}, "ground_state": {"method": "r²SCAN", "program": "dft", "energy_above_hull_meV_per_atom": 26, "magnetic_order": "ferromagnetic"}, "notes_on_the_results": {"notes": ["Relaxing moves Ag atoms by up to 1.3 Å, so the values are of a face that has rearranged, and may no longer end as it was cut.", "In r²SCAN+U (U = 2.5 eV on Fe) the crystal is a metal. Here it's relaxed and cut without the U, which our slabs keep only for closed shells, or for magnets with a clear gap. The slab's d or f electrons may still have settled in other orbitals than the crystal's, which isn't checked directly.", "The remaining notes are on the crystal's structure and ground state.", "Another structure of this formula, one from OQMD in space group P4_2/mnm, lies 10 meV per atom below the crystal."]}, "run_times": {"this_property": ["The learned potential PET-OMat, first guess at the structure, which DFT may not use (9 atoms): 9 s on 4 vCPUs (Intel Xeon).", "The learned potential PET-OMat, screening and relaxations of candidate slabs, 3 runs (at most 96 atoms): from 91 s (1 face) to 5.5 min (14 faces) on 16 vCPUs, summing to 8.8 min.", "r²SCAN relaxation in a fixed cell, 3 runs (spin-polarised, cell with vacuum): from 49 s (27 atoms, 56 k-points, 5 steps) to 2.6 min (54 atoms, 28 k-points, 7 steps) on 16 vCPUs (AMD EPYC), summing to 5.4 min.", "r²SCAN single point, 6 runs (spin-polarised): from 44 s (9 atoms, 1,680 k-points) to 3.3 min (54 atoms, 60 k-points, cell with vacuum) on 16 vCPUs (AMD EPYC), summing to 9.8 min.", "Together these used 6.4 vCPU-hours.", "These runs were for 3 cuts of its faces together."]}}